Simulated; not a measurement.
{"material": "amorphous Fe₅₉B₂₇Nb₁₄", "nominal_atomic_percent": {"B": 27.0, "Fe": 59.0, "Nb": 14.0}, "how_its_cells_were_made": "The learned potential PET-OMat-S 1.0 cooled 4 melts of about 100 atoms (starting temperature 2900 to 3200 K) at 79 to 89 K/ps, with its pressure corrected to DFT's, to 45% of their starting temperature, and then to 300 K in a few ps. VASP, in r²SCAN at one k-point, with collinear spin from a ferromagnetic start, then relaxed each glass's atoms and volume at 0 K. So fast a quench leaves more disorder than a real glass has, and the composition may really crystallise or unmix.", "cell": "Number 4 of 4. One cell's values scatter about the glass's.", "atoms_in_the_cell": {"B": 28, "Fe": 60, "Nb": 14}, "structure": {"method": "A learned potential's quench, relaxed in r²SCAN by VASP.", "cubic_cell_side_angstrom": 10.33, "positions_angstrom": {"B": [[4.86, 1.05, 0.41], [6.85, 4.14, 5.99], [6.7, 5.47, 8.98], [7.47, 1.44, 3.34], [0.16, 7.58, 5.99], [8.81, 8.86, 2.16], [4.21, 8.64, 8.31], [2.12, 3.01, 9.75], [6.28, 3.72, 9.54], [4.32, 4.01, 1.73], [0.2, 4.72, 1.6], [1.23, 0.94, 6.13], [3.05, 1.93, 8.5], [9.55, 6.79, 9.75], [3.62, 3.6, 3.4], [7.39, 4.63, 2.19], [2.9, 4.66, 9.74], [7.4, 8.61, 1.14], [3.18, 7.56, 4.62], [7.64, 0.38, 7.01], [1.57, 5.9, 2.0], [8.77, 8.08, 8.73], [7.05, 7.66, 5.95], [0.54, 9.63, 9.56], [2.49, 2.12, 6.8], [0.56, 1.46, 4.58], [9.77, 6.03, 5.13], [2.8, 0.14, 2.91]], "Fe": [[0.62, 9.18, 2.22], [7.82, 0.49, 1.09], [7.46, 7.18, 10.02], [0.39, 2.95, 0.48], [2.9, 8.17, 2.53], [0.96, 5.46, 10.03], [10.02, 6.86, 1.69], [2.96, 3.76, 5.44], [9.44, 0.47, 5.79], [10.1, 0.65, 0.66], [2.45, 3.89, 7.93], [3.79, 8.56, 0.12], [9.29, 8.75, 0.21], [3.66, 5.94, 6.08], [7.46, 3.89, 7.89], [4.3, 0.37, 8.84], [5.46, 7.57, 1.5], [1.12, 6.83, 4.03], [8.94, 10.3, 8.68], [5.9, 5.24, 0.6], [7.59, 6.81, 2.23], [2.32, 9.21, 8.75], [7.17, 3.53, 3.92], [5.33, 0.37, 6.53], [0.48, 7.57, 8.33], [3.01, 0.07, 6.76], [9.19, 2.48, 4.37], [3.51, 6.04, 0.82], [1.1, 1.43, 2.6], [4.21, 2.94, 10.01], [4.68, 10.04, 2.07], [2.66, 1.59, 4.63], [4.67, 4.91, 8.59], [6.85, 9.59, 2.89], [2.32, 3.89, 1.41], [6.0, 5.94, 6.86], [8.96, 2.75, 2.04], [9.27, 0.32, 3.27], [4.74, 8.12, 6.4], [2.9, 6.66, 8.62], [2.3, 7.9, 6.51], [8.83, 8.8, 6.75], [8.98, 4.24, 5.84], [4.04, 9.61, 4.54], [8.68, 2.32, 9.85], [5.55, 5.18, 2.83], [0.68, 9.56, 7.17], [6.97, 9.74, 5.23], [0.67, 2.93, 6.17], [7.44, 5.84, 4.77], [5.15, 4.44, 4.93], [9.15, 5.17, 3.21], [3.72, 1.97, 2.07], [3.28, 5.72, 3.39], [5.97, 9.56, 0.07], [7.11, 2.02, 5.8], [5.24, 7.06, 9.3], [10.05, 4.0, 8.39], [8.88, 2.14, 7.35], [1.5, 7.81, 0.31]], "Nb": [[6.64, 8.84, 8.0], [8.55, 6.27, 7.42], [4.85, 2.89, 7.11], [6.32, 2.64, 1.42], [8.52, 4.83, 0.2], [1.05, 3.97, 3.72], [8.86, 8.04, 4.3], [5.54, 7.46, 4.11], [6.57, 1.44, 8.92], [5.19, 1.6, 4.07], [0.8, 1.46, 8.45], [1.06, 5.49, 6.66], [2.43, 0.64, 0.42], [1.35, 9.46, 4.6]]}}, "density": {"method": "The volume that VASP's r²SCAN gave after the learned potential's quench.", "known_error": "Against 31 measured amorphous metals it was 3% high on average, and its root-mean-square error in a change was 9%.", "g_per_cm3": 7.46}}